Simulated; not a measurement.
{"formula": "BaRuO4Cl", "space_group": "P-1", "property": "effective masses", "method": {"name": "r²SCAN without spin–orbit coupling or phonons, as the bare bands' conductivity masses, averaged over each edge's carriers at 300 K", "program": "The DFT code and BoltzTraP2 26.3.1"}, "notes": ["A carrier's mass is the harmonic mean over directions.", "The distance to the next band is the least at one k-point, among the states within 0.1 eV of the edge.", "A density-of-states mass is that of one band with both spins which would hold as many carriers.", "The moments are held in their order, which a real crystal may have lost at 300 K. Another order, even of nearly the same energy, can halve or double a heavy mass.", "Coordinates of k are in the reciprocal axes of the conventional cell.", "The remaining notes are on the crystal's structure and ground state.", "r²SCAN can choose the wrong magnetic order, or give one to a crystal that really has none."], "caution": "Some of these results are doubtful; see the notes after them.", "values": {"electron_mass_mₑ": 6.9, "electron_masses_by_direction_mₑ": {"at 3° from a": 3.7, "at 21° from [01−1]": 7.9, "at 22° from [1−1−1]": 28}, "electron_density_of_states_mass_mₑ": 4.3, "effective_density_of_conduction_states_at_300_K_per_cm3": 2.2e+20, "conduction_bottom_at": "zone-boundary point k = (0, 0.5, 0)", "distance_to_the_next_conduction_band_of_its_spin_eV": 0.01, "distance_to_the_conduction_bottom_of_the_other_spin_eV": 0.27, "hole_mass_mₑ": 11, "hole_masses_by_direction_mₑ": {"at 14° from [011]": 5.6, "at 13° from [01−1]": 15, "at 3° from the normal to the bc plane": 50}, "hole_density_of_states_mass_mₑ": 8.1, "effective_density_of_valence_states_at_300_K_per_cm3": 5.8e+20, "valence_top_at": "near k = (0.33, 0.52, 0.05)", "distance_to_the_next_valence_band_of_its_spin_eV": 0.0, "distance_to_the_valence_top_of_the_other_spin_eV": 1.24}, "structure": {"cell": {"a": 5.683, "b": 7.448, "c": 7.613, "alpha": 78.19, "beta": 72.61, "gamma": 82.78}, "sites": [["Ba", "2i", 0.2237, 0.3778, 0.2227], ["Ru", "2i", 0.4159, 0.7919, 0.333], ["Cl", "2i", 0.1989, 0.7206, 0.9052], ["O", "2i", 0.1765, 0.6491, 0.4589], ["O", "2i", 0.2881, 0, 0.2521], ["O", "2i", 0.3862, 0.215, 0.5349], ["O", "2i", 0.4346, 0.3207, 0.8522]], "relaxed_in": "r²SCAN", "starting_structure": "a calculated one from the Alexandria database"}, "ground_state": {"method": "r²SCAN", "program": "dft", "energy_above_hull_meV_per_atom": 79, "magnetic_order": "ferromagnetic", "kind_of_order_is_decided_in_this_method": false}, "notes_on_the_results": {"notes": ["The valence band comes within 0.02 eV of its top at the zone-boundary point k = (0, 0.5, 0) too.", "HSE06 puts the valence top at zone-boundary point k = (0.5, 0.5, 0), so the holes' masses may differ from these.", "The gap of these bands, 0.25 eV, is well under HSE06's, 1.59, so their edges may be other states than the real ones, or have other shapes.", "The remaining notes are on the crystal's structure and ground state.", "The crystal's relaxation began in space group C2/m with 14 atoms in the primitive cell, and didn't keep that symmetry.", "The magnetic order is undecided, since the lowest states are too close to rank with confidence.", "The gap depends on the order: in r²SCAN and on the same k-points, another state, with opposed spins and no net moment, has a gap that is 0.13 eV wider.", "Without a U, the gap in r²SCAN of a compound with moments on an open d shell can be several times too narrow.", "The ground state leaves out spin–orbit coupling, which is strong on Ru, and can change or remove the moments, and with them the order and any gap."], "on_the_method": {"known_error": "We have no test on magnets or on bands as narrow as its electrons' and holes', whose masses depend strongly on the functional, and whose real carriers often hop as small polarons."}}, "run_times": {"this_property": ["r²SCAN single point with band energies, 6 runs (14 atoms, 140 k-points, spin-polarised): from 24 s (bands at 14 k-points) to 76 s (bands at 320 k-points) on 16 vCPUs (Intel Xeon), summing to 5.0 min.", "BoltzTraP2, band interpolation and Boltzmann transport (14 atoms, 6 bands, 378 irreducible k-points): 6 s on 4 vCPUs (AMD EPYC).", "Together these used 81 vCPU-minutes."]}}